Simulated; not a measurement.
{"formula": "K2AgSbS4", "space_group": "Pnn2", "property": "point defect", "of": {"defect": "K vacancy", "site": ["K", "2b", 0, 0.5, 0.3376]}, "method": {"name": "r²SCAN+rVV10 supercell at one k-point, searched from several starting structures in PBEsol, corrected for its size, and set against HSE06's band edges", "program": "VASP 6.6.1, with our DFT code for the band edges and the permittivity, and pydefect 0.10.1 for the correction", "known_error": "This sort of defect wasn't checked systematically, but donors' levels deeper than 0.1 eV were 0.4 eV from measured ones on average, and anion vacancies' 0.6 eV, and localised holes were up to 0.8 eV too deep; formation energies were 0.5 eV off for Schottky and Frenkel pairs, nearly all in halides, and a like calculation of neutral oxygen vacancies was 0.8 eV off."}, "notes": ["The remaining notes are on the crystal's structure and ground state.", "r²SCAN+rVV10 puts Cu's and Ag's filled d levels too high, so such a compound's gap is typically 0.6 to 1.1 eV too narrow, and can close."], "caution": "Some of these results are doubtful; see the notes after them.", "values": {"host_band_gap_eV": 2.2, "stable_charges": [0, -1], "further_charges_may_be_stable": true, "transition_levels": [{"charges": "0/-1", "above_valence_band_eV": 0.25, "below_conduction_band_eV": 1.96, "kind": "hole localised at the defect"}], "formation_energy_with_fermi_level_at_valence_band_top_eV": {"0": 1.14, "-1": 1.39}, "formation_energy_with_fermi_level_in_mid_gap_eV": 0.29, "growth_for_these_energies": {"favours_the_defect": "most", "chemical_potentials_from_elements_at_0_K_eV": {"K": -2.51}, "in_equilibrium_with": ["solid AgS₂ (structure by analogy)", "solid KAg₅S₃ from the Materials Project", "solid KSbS₂ from the Materials Project", "solid K₃SbS₄ from the Materials Project"]}, "unpaired_electrons": {"0": 1, "-1": 0}, "capture_of_a_carrier": {"charge_before": 0, "captures": "electron", "zero_phonon_line_eV": 1.95, "relaxation_energy_eV": 0.43, "mean_phonon_energy_meV": 28, "huang_rhys_factor": 15.5, "classical_barrier_to_nonradiative_capture_eV": 1.34, "emission_peak_if_radiative_eV": 1.52, "emission_width_at_300_K_eV": 0.37}}, "structure": {"cell": {"a": 10.212, "b": 10.494, "c": 7.852}, "sites": [["K", "2a", 0, 0, 0], ["K", "2b", 0, 0.5, 0.3376], ["K", "4c", 0.2548, 0.2291, 0.4994], ["Ag", "2a", 0, 0, 0.5125], ["Ag", "2b", 0, 0.5, 0.7968], ["Sb", "4c", 0.2281, 0.7742, 0.5001], ["S", "4c", 0.0449, 0.7974, 0.3196], ["S", "4c", 0.075, 0.2783, 0.8438], ["S", "4c", 0.2145, 0.9486, 0.6881], ["S", "4c", 0.2182, 0.577, 0.64]], "relaxed_in": "r²SCAN+rVV10", "starting_structure": "a measured one from the Crystallography Open Database"}, "ground_state": {"method": "r²SCAN+rVV10", "program": "our DFT code", "energy_above_hull_meV_per_atom": 2, "magnetic_order": "none"}, "notes_on_the_results": {"notes": ["Charges from +1 to −1 were calculated, in a supercell of 64 atoms whose images lie 12.9 Å apart. There, at one mean-value k-point, away from Γ, VASP relaxed seven defect structures with PBEsol, and then, with r²SCAN+rVV10, the best at each charge that the defect held. A relaxation stops, often at its first step in the second functional, once it is predicted to gain under 4 meV more in the first or 8 meV in the second, and that gain is counted. One that runs out of steps may have up to 50 meV left. The size correction (after Kumagai and Oba) uses a static permittivity of 8.4 to 8.9 by axis. Of three sites it is on the one that is lowest at a charge of −1, by 0.06 and 0.19 eV in PBEsol. Its other charges were started only there, and on another site its levels may differ.", "Aligned by the mean electrostatic potential, HSE06's valence-band top lies 0.42 eV below r²SCAN+rVV10's, and its conduction-band bottom 0.27 eV above r²SCAN+rVV10's, whose gap is 1.51 eV with the supercell's settings. These values leave out spin–orbit coupling, which hardly changes the ground state's gap. Unless it is said below, a deep level stays put while those edges move, so its depth changes by that edge's shift.", "At the level (0/−1) the hole is localised on and around one Ag (one with 4 S neighbours). Its energy is taken from the orbital that it empties, in the distorted cell with that orbital filled, since r²SCAN would spread it out, and moves with the valence-band top from r²SCAN to HSE06. It isn't known whether the defect can turn positive, since no starting structure put a second hole into the first one's distortion.", "At a charge of −1, its 6 nearest S (at first 3.16 to 3.36 Å away) move by under 0.05 Å on average, and its nearest Ag (at first 3.61 Å away) moves about 0.35 Å inwards. At a charge of 0 the defect has the localised hole. 43% of its orbital is on one Ag, with 47% in all on four S nearby. The Ag's 4 bonds to S, of 2.61 to 2.68 Å, shorten by between 0.06 and 0.14 Å.", "These energies put the crystal 2 meV per atom above its competing phases of other formulas, which is within the functional's error, so it is taken as level with them, which narrows the chemical potentials' range or fixes them.", "At a charge of 0 the defect can capture an electron from the conduction-band bottom, which frees 1.95 eV. The atoms then move, by 3.2 amu^½ Å in mass-weighted distance, and give 0.43 eV to phonons, so the emission peaks at 1.52 eV. Of that relaxation, 0.14 eV is the correction for the cell's size, mostly for the ions' polarisation beyond it. The motion and its forces are only those within the cell. By the forces that set off that motion, the phonons' mean energy is 28 meV, and so the Huang–Rhys factor is 15. That makes the band 0.26 eV wide at half its height in the cold, and 0.37 eV at 300 K. The two states' parabolas cross 1.3 eV up, which is the classical barrier to capture without light. Any error in HSE06's gap passes into these energies. Stiff modes rule the phonons' mean energy, so the Huang–Rhys factor is a lower bound. The electron is taken from its band's edge, though by this method it first traps itself in this crystal, by 0.42 eV, which would lower the zero-phonon line by as much. In our tests in GaN, this method's emission peaks were 0.15 to 0.9 eV too low.", "With the Fermi level at the conduction-band bottom, Ag on K's site and a distant vacancy of Ag together cost 0.7 eV less, so there this vacancy may turn into such a pair. Whether the perfect crystal traps a hole as deeply isn't known.", "With the Fermi level less than 0.81 eV below the conduction-band bottom its energy is below zero, so it would form until it had pushed the Fermi level back."]}, "run_times": {"this_property": ["Our DFT code, r²SCAN single point (32 atoms, 3×3×3 k-mesh): 34 s on 4 vCPUs (AMD EPYC).", "Our DFT code, r²SCAN single point (32 atoms, 54 k-points): 22 s on 16 vCPUs (AMD EPYC).", "Our DFT code, r²SCAN single point with band energies, 3 runs (32 atoms): from 17 s (36 k-points, bands at 4 k-points) to 43 s (3×3×3 k-mesh, bands at 47 k-points) on 16 vCPUs, summing to 85 s.", "Our DFT code, HSE06 single point with band energies (32 atoms, 12 k-points, bands at 2 k-points): 3.9 min on 32 vCPUs (Intel Xeon).", "Our DFT code, r²SCAN DFPT Γ-point phonons, permittivity and Born charges with their ground state (32 atoms, 24 k-points, further k-points of its own for the field's response): 3.7 min on 16 vCPUs (AMD EPYC).", "pydefect, finite-size charge corrections, 14 runs: 2 s each on 4 vCPUs (Intel Xeon), summing to 28 s.", "Its runs, timed or not, include those on the perfect crystal, and any on an element, but not those behind its hull of competing phases."]}}